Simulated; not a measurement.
{"formula": "ZrS3", "space_group": "P2_1/m", "property": "relaxed structure and ground state", "method": {"name": "B3LYP", "program": "dft", "in_general": "The crystal is relaxed with density functional theory in a plane-wave PAW code, using B3LYP, a hybrid functional that was fitted to molecules, with a fifth of exact exchange, with spin. DFT starts from a learned potential's guess (PET-MAD or PET-OMat) where that lies near the starting structure, and from the starting structure too where the guess goes far. A few collinear magnetic orders are tried wherever a moment survives, and the relaxation keeps the starting symmetry unless such an order lowers it. All this is at 0 K, for perfectly ordered crystals, without zero-point energy, spin–orbit coupling, a Hubbard U or long-range dispersion forces. Here r²SCAN relaxes each crystal first and searches its magnetic orders. B3LYP then relaxes it again on a coarser k-mesh, and its energy is corrected to the usual mesh by the change that r²SCAN shows between the two. In HSE06, where we tested it, that leaves an error of about 2 meV per atom in an insulator, and up to 20 in a metal. Where both functionals give a crystal no moments and a gap of over 0.15 eV, and r²SCAN shows that the coarser mesh displaces its structure, that is corrected in the same way."}, "caution": "Some of these results are doubtful; see the notes after them.", "values": {"volume_Å3_per_atom": 32.98, "density_g_per_cm3": 2.36, "formation_energy_eV_per_atom": -1.383, "band_gap_eV": 2.54, "least_direct_gap_eV": 2.54, "magnetic_order": "none"}, "structure": {"cell": {"a": 5.271, "b": 3.694, "c": 13.564, "beta": 92.45}, "sites": [["Zr", "2e", 0.2387, 0.25, 0.397], ["S", "2e", -0.0288, 0.25, 0.7194], ["S", "2e", 0.5772, 0.25, 0.7194], ["S", "2e", 0.7462, 0.25, 0.4654]], "relaxed_in": "B3LYP", "starting_structure": "a calculated one from the Materials Project", "before_relaxation": {"space_group": "P2_1/m", "cell": {"a": 5.178, "b": 3.652, "c": 9.198, "beta": 97.42}, "sites": [["Zr", "2e", 0.2152, 0.25, 0.3482], ["S", "2e", 0.0234, 0.25, 0.8238], ["S", "2e", 0.6257, 0.25, 0.8241], ["S", "2e", 0.7379, 0.25, 0.4472]]}}, "notes_on_the_results": {"notes": ["Relaxed ZrS₃: space group P2_1/m, 8 atoms in the primitive cell, 32.98 Å³ per atom, 2.36 g/cm³", "Neighbours: Zr has 8 S (2 at 2.62, 4 at 2.64 and 2 at 2.79 Å). S1 has 1 S at 2.08 Å and 2 Zr at 2.64 Å. S2 has 1 S at 2.08 Å and 2 Zr at 2.64 Å. S3 has 4 Zr (2 at 2.62 and 2 at 2.79 Å). The shortest Zr–Zr distance is 3.69 Å.", "The strongest bonds, judged by their lengths, form layers, and the shortest contact between those is S–S at 7.83 Å.", "Formation energy: −1.383 eV per atom, from hcp Zr (space group P6_3/mmc) and orthorhombic S₈ (space group Fddd).", "Magnetism: no moments.", "r²SCAN had relaxed the crystal to 21.69 Å³ per atom.", "Band gap (B3LYP): 2.54 eV, direct, at the zone-boundary point k = (0, 0, 0.5). On this structure r²SCAN's gap is 1.56 eV, and direct. Here k is in the reciprocal axes of the conventional cell."], "on_the_method": {"caveats": ["Its layers, chains or molecules are all but unbound in this functional, so its volume probably depends on where the relaxation stopped."]}}, "run_times": {"this_calculation": ["r²SCAN single point, 3 runs (8 atoms): from 4 s (30 k-points) to 7 s (140 k-points) on 4 vCPUs (AMD EPYC), summing to 17 s.", "r²SCAN relaxation (8 atoms, 60 k-points, 6 steps): 13 s on 4 vCPUs (AMD EPYC).", "r²SCAN relaxation (8 atoms, 210 k-points, 2 steps): 5 s on 16 vCPUs (AMD EPYC).", "B3LYP relaxation, 2 runs (8 atoms): 34 s (30 k-points, 8 steps) and 2.2 min (32 k-points, 34 steps) on 16 vCPUs (AMD EPYC).", "r²SCAN single point with band energies, 2 runs (8 atoms, 40 k-points): 5 s (bands at 21 k-points) and 7 s (bands at 64 k-points) on 4 vCPUs (AMD EPYC).", "B3LYP single point with band energies (8 atoms, 36 k-points, bands at 2 k-points): 10 s on 16 vCPUs (AMD EPYC).", "Together these used 52 vCPU-minutes."]}}